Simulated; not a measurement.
{"formula": "Y3NiRh2In3", "space_group": "P-62m", "property": "orbital make-up of the electronic states", "method": {"name": "r²SCAN, with Löwdin's projections of the states", "program": "our DFT code", "known_error": "In our tests on 61 crystals, our DFT code and VASP agreed within 0.05 eV on a centre and 1 point on a share nine times in ten, but another choice of orbitals often changes a share by 10 to 60% of itself, and typically moves a centre by 0.1 eV, or by 0.3 for an early metal's d and 0.7 for a metal's p."}, "notes": ["Our DFT code projects the states on free atoms' orbitals, made orthogonal by Löwdin's method, and our own script averages over energy, so counts and shares are approximate.", "A shell's centre is the mean energy of the middle 80% of its filled states, over all its element's atoms, and its marks are the means around their 10% and 90% points. Its count includes its share of the bonds, so a formally empty shell has one too.", "Energies are from the Fermi level, and states are counted down to −12 eV, or −17 for Y 4d, In 5s and In 5p. A shell may have gaps between its marks, so its centre is a mean and needn't be a level. Weight in a distant band can pull a mark far out, and the centre too.", "Densities of states are of both spins, and are converged to about 5%, except beside narrow peaks and in dips. Those at the Fermi level are averaged over about 0.1 eV, so beside a steep edge they take in its tail.", "The rest of the states lies in shells that aren't named, such as most elements' outer s, or in no orbital, as between the atoms. Most metals' empty p shells aren't projected on, so their neighbours' counts and shares take in part of that weight.", "The d shell of Y is wide enough to take in part of the neighbours' states, so its weight in the filled states and at the Fermi level can be too high.", "These states are calculated without spin–orbit coupling, which would split In 5p."], "structure": {"cell": {"a": 7.49, "c": 3.82}, "sites": [["Y", "3f", 0.4109, 0, 0], ["Ni", "1a", 0, 0, 0], ["Rh", "2d", "1/3", "2/3", 0.5], ["In", "3g", 0.7521, 0, 0.5]], "relaxed_in": "r²SCAN", "starting_structure": "a calculated one from the Open Quantum Materials Database"}, "values": {"filled_shells": {"Y 4d": {"electrons_per_atom": 2.0, "centre_eV": -2.29, "lower_mark_eV": -5.2, "upper_mark_eV": -0.4}, "Ni 3d": {"electrons_per_atom": 8.9, "centre_eV": -1.65, "lower_mark_eV": -2.5, "upper_mark_eV": -1.0}, "Rh 4d": {"electrons_per_atom": 8.5, "centre_eV": -2.23, "lower_mark_eV": -3.2, "upper_mark_eV": -1.2}, "In 5s": {"electrons_per_atom": 1.1, "centre_eV": -5.93, "lower_mark_eV": -8.1, "upper_mark_eV": -2.2}, "In 5p": {"electrons_per_atom": 2.2, "centre_eV": -2.6, "lower_mark_eV": -5.7, "upper_mark_eV": -0.4}}, "states_at_the_fermi_level_per_eV_per_atom": 0.55, "mean_states_per_eV_per_atom_in_ranges_from_the_fermi_level": {"−1.5 to 0 eV": 0.73, "−0.3 to 0 eV": 0.56, "0 to 0.3 eV": 0.65, "0 to 1.5 eV": 0.46}, "shares_at_the_fermi_level_percent": {"Y 4d": 33, "In 5p": 32, "Rh 4d": 14, "Ni 3d": 12, "In 5s": 2, "the rest": 8}, "states_at_the_fermi_level_per_eV_per_atom_of_its_element": {"Y 4d": 0.54, "Ni 3d": 0.6, "Rh 4d": 0.35, "In 5s": 0.03, "In 5p": 0.53}}, "ground_state": {"method": "r²SCAN", "program": "our DFT code", "energy_above_hull_meV_per_atom": 0, "magnetic_order": "none"}, "notes_on_the_results": {"notes": ["Within 1.5 eV of the Fermi level the density of states, per eV and atom and averaged over about 0.1 eV, is highest (1.43) at the lower end of that range. Within 1.5 eV of the Fermi level it is lowest (0.26) at +1.35 eV."]}, "run_times": {"this_property": ["Our DFT code, r²SCAN single point with density of states (9 atoms, 324 k-points, 1,700-point k-mesh for the density of states): 22 s on 16 vCPUs (AMD EPYC)."]}}